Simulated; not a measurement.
{"material": "Al(001) on B-ended MgB₂(10−14) (aluminium diboride structure)", "family": "metal films on borides", "design": {"metal": "Al(001)", "substrate": "MgB2(10-14):B"}, "interface": "Al(001) on B-ended MgB₂(10−14) (aluminium diboride structure)", "metal_structure": "fcc", "model": "A clean film on a clean face, at 0 K. It is strained to a common cell with at least six of its atoms to a layer, and never to a smaller one or a multiple of that, even where the two lattices match, so it usually meets the face at many different sites. The work of adhesion is the work to part them, or twice the metal's surface energy if that is less. The contact angle follows from it by the Young–Dupré equation.", "method": "r²SCAN+rVV10 with PAW at 450 eV, in the DFT code. The learned potential PET-MAD searched for the face's reconstruction and the film's placing, and DFT relaxed the lowest that it found, with the ceramic's lower half held and the film's outer layers rigid. There is no dipole correction. Each material's crystal and surface energy, and an insulator's band edges, were calculated once beforehand, and aren't among this design's timed runs.", "check_against_measurements": {"summary": "The work of adhesion was compared with published wetting, mostly read at second hand (Samsonov 1973, Passerone 2006 and 2007, and others). Nearly all is of liquid drops, whose works were divided by 0.78, the median ratio of the liquids' measured tensions to the calculated surface energies. On 18 pairs, changes were 1.21 J/m² off, against 1.36 for predicting none. All 18 were calculated to wet fully, though 13 were measured at over 90°, perhaps on oxidised faces. Each value is then twice the metal's surface energy, whatever the substrate. With one disputed pair, Cu on TiB₂, the method is no better than predicting no change. The height is unchecked. Those pairs are all on TiB₂, ZrB₂ and HfB₂, so the other borides are unchecked, as are films of Sb, Bi and compounds.", "properties": {"work of adhesion": {"bar": "missed, with an error in a change of 1.21 J/m² where at most 0.45 was allowed, and 55% of signs right where 80% were needed", "least_change_taken_as_resolved": "1.3 J/m²"}}}, "warnings": ["This face's ending names its highest atoms, or an ionic crystal's highest cation, which needn't make up its whole outer plane."], "work_of_adhesion_J_per_m2": 1.88, "work_to_part_J_per_m2": 1.88, "work_to_part_before_sides_relax_J_per_m2": 2.65, "work_to_part_by_PET_MAD_J_per_m2": 1.6, "given_back_as_sides_relax_J_per_m2": {"film": 0.31, "ceramic": 0.46}, "contact_angle_degrees": 55, "metal_surface_energy_J_per_m2": 1.2, "ceramic_surface_energy_mean_of_both_faces_J_per_m2": 2.19, "first_layer_above_highest_ceramic_atom_angstrom": 1.1, "first_layer_to_nearest_ceramic_atom": {"Al–B": {"least_angstrom": 2.14, "mean_angstrom": 3.08, "film_atoms": 9, "film_atoms_near_the_least": 5, "near_means_within_angstrom": 0.35}, "Al–Mg": {"least_angstrom": 2.78, "mean_angstrom": 3.28, "film_atoms": 9, "film_atoms_near_the_least": 5, "near_means_within_angstrom": 0.35}}, "in_the_top_angstrom_of_a_cell_of_the_bare_face": "2 B", "area_angstrom2": 68.6, "film_principal_strains": [0.0072, -0.0484], "angle_as_laid_between_film_shortest_in_plane_bond_and_face_shortest_repeat_degrees": 27.5, "k_mesh": [4, 2, 1], "crystals": ["MgB₂ is indexed in P6/mmm, with a = 3.067 Å, c = 3.504 Å, as DFT relaxed it. It started from the Crystallography Open Database's entry 1000026, which PET-MAD relaxed first."], "structure_relaxed_by_PET_MAD": {"cell_angstrom": [[-2.95, 5.379, 0.0], [-11.286, -2.69, 0.0], [0.0, 0.0, 26.729]], "elements": ["B", "B", "B", "B", "Mg", "Mg", "B", "B", "B", "B", "Mg", "Mg", "B", "B", "B", "B", "Mg", "Mg", "B", "B", "B", "B", "Mg", "Mg", "B", "B", "B", "B", "Mg", "Mg", "B", "B", "B", "B", "Mg", "Mg", "B", "B", "B", "B", "Mg", "Mg", "B", "B", "B", "B", "Mg", "Mg", "B", "B", "B", "B", "Mg", "Mg", "B", "B", "B", "B", "Mg", "Mg", "Al", "Al", "Al", "Al", "Al", "Al", "Al", "Al", "Al", "Al", "Al", "Al", "Al", "Al", "Al", "Al", "Al", "Al", "Al", "Al", "Al", "Al", "Al", "Al", "Al", "Al", "Al", "Al", "Al", "Al", "Al", "Al", "Al", "Al", "Al", "Al"], "positions_angstrom": [[-10.71, 0.502, 13.262], [-12.071, 3.285, 13.308], [-10.472, -1.118, 13.783], [-11.983, 1.603, 13.678], [-6.985, -0.392, 12.815], [-8.567, 2.237, 12.817], [-13.256, 1.666, 12.492], [-11.702, -0.964, 12.596], [-10.398, -2.007, 12.156], [-11.908, 0.688, 12.123], [-3.976, -0.462, 12.099], [-5.444, 2.251, 12.178], [-8.809, -1.361, 11.667], [-10.301, 1.311, 11.652], [-10.322, 3.053, 11.407], [-8.843, 0.361, 11.403], [-2.442, 2.189, 11.224], [-3.909, 4.889, 11.233], [-8.835, 3.881, 10.986], [-7.36, 1.2, 10.984], [-5.869, 0.27, 10.74], [-7.343, 2.95, 10.752], [-12.254, 2.068, 10.253], [-10.774, -0.633, 10.258], [-4.388, 1.092, 10.246], [-5.854, 3.774, 10.251], [-2.907, 0.156, 9.956], [-4.386, 2.843, 9.941], [-7.823, -0.791, 9.575], [-9.298, 1.898, 9.575], [-1.443, 0.958, 9.298], [-2.918, 3.648, 9.298], [-11.254, -2.672, 9.02], [-12.728, 0.017, 9.02], [-4.874, -0.923, 8.743], [-6.348, 1.767, 8.743], [-9.784, -1.866, 8.366], [-11.259, 0.824, 8.366], [-11.241, 2.583, 8.075], [-9.766, -0.107, 8.075], [-3.389, 1.641, 7.988], [-4.864, 4.331, 7.988], [-9.726, 3.414, 7.597], [-8.251, 0.724, 7.597], [-6.763, -0.21, 7.342], [-8.238, 2.479, 7.342], [-13.238, 1.492, 7.135], [-11.764, -1.198, 7.135], [-5.226, 0.634, 6.784], [-6.7, 3.324, 6.784], [-3.798, -0.335, 6.537], [-5.273, 2.355, 6.537], [-8.646, -1.241, 6.256], [-10.121, 1.449, 6.256], [-2.304, 0.513, 5.812], [-3.779, 3.203, 5.812], [-2.779, 2.004, 5.639], [-4.254, 4.694, 5.639], [-8.599, 4.032, 5.5], [-7.124, 1.342, 5.5], [-8.891, 3.597, 15.221], [-6.81, 1.73, 15.029], [-7.173, 6.324, 14.684], [-12.93, 2.715, 15.34], [-10.611, 1.105, 15.333], [-11.334, 4.906, 15.212], [-16.851, 1.44, 14.83], [-14.33, 0.674, 14.145], [-15.508, 3.782, 14.582], [-9.358, 5.394, 17.193], [-7.1, 3.894, 17.171], [-4.906, 2.358, 17.048], [-13.206, 4.552, 17.271], [-10.936, 3.035, 17.203], [-8.645, 1.544, 17.171], [-16.942, 3.575, 17.036], [-14.799, 2.035, 17.05], [-12.552, 0.544, 17.13], [-9.052, 3.461, 19.234], [-6.815, 1.967, 19.234], [-7.527, 5.852, 19.234], [-12.814, 2.564, 19.234], [-10.577, 1.07, 19.234], [-11.289, 4.955, 19.234], [-16.576, 1.668, 19.234], [-14.338, 0.174, 19.234], [-15.051, 4.059, 19.234], [-9.408, 5.404, 21.229], [-7.171, 3.909, 21.229], [-4.934, 2.415, 21.229], [-13.17, 4.507, 21.229], [-10.933, 3.013, 21.229], [-8.696, 1.519, 21.229], [-16.932, 3.611, 21.229], [-14.695, 2.116, 21.229], [-12.458, 0.622, 21.229]]}, "structure_relaxed_by_DFT": {"cell_angstrom": [[-2.95, 5.379, 0.0], [-11.286, -2.69, 0.0], [0.0, 0.0, 26.729]], "elements": ["B", "B", "B", "B", "Mg", "Mg", "B", "B", "B", "B", "Mg", "Mg", "B", "B", "B", "B", "Mg", "Mg", "B", "B", "B", "B", "Mg", "Mg", "B", "B", "B", "B", "Mg", "Mg", "B", "B", "B", "B", "Mg", "Mg", "B", "B", "B", "B", "Mg", "Mg", "B", "B", "B", "B", "Mg", "Mg", "B", "B", "B", "B", "Mg", "Mg", "B", "B", "B", "B", "Mg", "Mg", "Al", "Al", "Al", "Al", "Al", "Al", "Al", "Al", "Al", "Al", "Al", "Al", "Al", "Al", "Al", "Al", "Al", "Al", "Al", "Al", "Al", "Al", "Al", "Al", "Al", "Al", "Al", "Al", "Al", "Al", "Al", "Al", "Al", "Al", "Al", "Al"], "positions_angstrom": [[-10.757, 0.484, 13.292], [-12.114, 3.298, 13.364], [-10.54, -1.138, 13.823], [-12.02, 1.601, 13.696], [-6.984, -0.383, 12.806], [-8.559, 2.262, 12.806], [-13.272, 1.66, 12.484], [-11.729, -0.967, 12.607], [-10.417, -2.019, 12.195], [-11.929, 0.682, 12.138], [-3.985, -0.45, 12.074], [-5.443, 2.244, 12.145], [-8.818, -1.368, 11.708], [-10.315, 1.312, 11.675], [-10.339, 3.056, 11.386], [-8.868, 0.364, 11.404], [-2.458, 2.182, 11.216], [-3.919, 4.871, 11.228], [-8.838, 3.886, 10.972], [-7.364, 1.202, 10.985], [-5.872, 0.278, 10.75], [-7.342, 2.962, 10.77], [-12.259, 2.054, 10.258], [-10.779, -0.648, 10.272], [-4.394, 1.094, 10.219], [-5.854, 3.779, 10.239], [-2.902, 0.157, 9.923], [-4.389, 2.842, 9.907], [-7.823, -0.791, 9.575], [-9.298, 1.898, 9.575], [-1.443, 0.958, 9.298], [-2.918, 3.648, 9.298], [-11.254, -2.672, 9.02], [-12.728, 0.017, 9.02], [-4.874, -0.923, 8.743], [-6.348, 1.767, 8.743], [-9.784, -1.866, 8.366], [-11.259, 0.824, 8.366], [-11.241, 2.583, 8.075], [-9.766, -0.107, 8.075], [-3.389, 1.641, 7.988], [-4.864, 4.331, 7.988], [-9.726, 3.414, 7.597], [-8.251, 0.724, 7.597], [-6.763, -0.21, 7.342], [-8.238, 2.479, 7.342], [-13.238, 1.492, 7.135], [-11.764, -1.198, 7.135], [-5.226, 0.634, 6.784], [-6.7, 3.324, 6.784], [-3.798, -0.335, 6.537], [-5.273, 2.355, 6.537], [-8.646, -1.241, 6.256], [-10.121, 1.449, 6.256], [-2.304, 0.513, 5.812], [-3.779, 3.203, 5.812], [-2.779, 2.004, 5.639], [-4.254, 4.694, 5.639], [-8.599, 4.032, 5.5], [-7.124, 1.342, 5.5], [-8.934, 3.599, 15.229], [-6.861, 1.716, 15.065], [-7.219, 6.282, 14.691], [-12.998, 2.659, 15.347], [-10.638, 1.135, 15.33], [-11.409, 4.869, 15.162], [-16.864, 1.402, 14.837], [-14.412, 0.621, 14.053], [-15.587, 3.754, 14.587], [-9.402, 5.384, 17.196], [-7.133, 3.88, 17.174], [-4.925, 2.365, 17.029], [-13.255, 4.547, 17.227], [-10.977, 3.043, 17.205], [-8.674, 1.537, 17.182], [-16.986, 3.554, 17.05], [-14.827, 2.044, 17.102], [-12.599, 0.527, 17.102], [-9.075, 3.451, 19.21], [-6.838, 1.957, 19.21], [-7.551, 5.842, 19.21], [-12.837, 2.554, 19.21], [-10.6, 1.06, 19.21], [-11.312, 4.945, 19.21], [-16.599, 1.658, 19.21], [-14.362, 0.164, 19.21], [-15.074, 4.049, 19.21], [-9.432, 5.394, 21.204], [-7.194, 3.899, 21.204], [-4.957, 2.405, 21.204], [-13.193, 4.497, 21.204], [-10.956, 3.003, 21.204], [-8.719, 1.508, 21.204], [-16.955, 3.6, 21.204], [-14.718, 2.106, 21.204], [-12.481, 0.612, 21.204]]}, "notes_on_the_results": {"warnings": ["Relaxed from where they part, the two sides would give 1.96 J/m². The work to part is less, since a side lies lower when it's relaxed as it was first made."]}, "run_times": ["search of a film's placings with PET-MAD (96 atoms): 139 s on 16 vCPUs (AMD EPYC).", "r²SCAN+rVV10 relaxation of a slab, 5 runs (36 to 96 atoms): 34 to 498 s each on 16 vCPUs (AMD EPYC)."]}